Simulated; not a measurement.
{"formula": "TaMoIr2", "space_group": "I4/mmm", "property": "orbital make-up of the electronic states", "method": {"name": "r²SCAN, with Löwdin's projections of the states", "program": "our DFT code", "known_error": "In our tests on 61 crystals, our DFT code and VASP agreed within 0.05 eV on a centre and 1 point on a share nine times in ten, but another choice of orbitals often changes a share by 10 to 60% of itself, and typically moves a centre by 0.1 eV, or by 0.3 for an early metal's d and 0.7 for a metal's p."}, "notes": ["Our DFT code projects the states on free atoms' orbitals, made orthogonal by Löwdin's method, and our own script averages over energy, so counts and shares are approximate.", "A shell's centre is the mean energy of the middle 80% of its filled states, over all its element's atoms, and its marks are the means around their 10% and 90% points. Its count includes its share of the bonds, so a formally empty shell has one too.", "Energies are from the Fermi level, and states are counted down to −12 eV, or −17 for Ta 5d and Mo 4d. A shell may have gaps between its marks, so its centre is a mean and needn't be a level. Weight in a distant band can pull a mark far out, and the centre too.", "Densities of states are of both spins, and are converged to about 5%, except beside narrow peaks and in dips. Those at the Fermi level are averaged over about 0.1 eV, so beside a steep edge they take in its tail.", "The rest of the states lies in shells that aren't named, such as most elements' outer s, or in no orbital, as between the atoms. Most metals' empty p shells aren't projected on, so their neighbours' counts and shares take in part of that weight.", "These states are calculated without spin–orbit coupling, which would split Ir 5d and Ta 5d."], "values": {"filled_shells": {"Ta 5d": {"electrons_per_atom": 3.9, "centre_eV": -2.91, "lower_mark_eV": -5.8, "upper_mark_eV": -0.5}, "Mo 4d": {"electrons_per_atom": 5.2, "centre_eV": -2.78, "lower_mark_eV": -5.7, "upper_mark_eV": -0.5}, "Ir 5d": {"electrons_per_atom": 7.9, "centre_eV": -3.35, "lower_mark_eV": -5.6, "upper_mark_eV": -1.0}}, "states_at_the_fermi_level_per_eV_per_atom": 0.69, "mean_states_per_eV_per_atom_in_ranges_from_the_fermi_level": {"−1.5 to 0 eV": 1.02, "−0.3 to 0 eV": 0.82, "0 to 0.3 eV": 0.61, "0 to 1.5 eV": 0.54}, "shares_at_the_fermi_level_percent": {"Mo 4d": 36, "Ir 5d": 30, "Ta 5d": 23, "the rest": 11}, "states_at_the_fermi_level_per_eV_per_atom_of_its_element": {"Ta 5d": 0.63, "Mo 4d": 0.99, "Ir 5d": 0.42}}, "structure": {"cell": {"a": 3.961, "c": 7.786}, "sites": [["Ta", "2a", 0, 0, 0], ["Mo", "2b", 0, 0, 0.5], ["Ir", "4d", 0, 0.5, 0.25]], "relaxed_in": "r²SCAN", "starting_structure": "a calculated one from the Alexandria database"}, "ground_state": {"method": "r²SCAN", "program": "our DFT code", "energy_above_hull_meV_per_atom": 55, "magnetic_order": "none"}, "notes_on_the_results": {"notes": ["Within 1.5 eV of the Fermi level the density of states, per eV and atom and averaged over about 0.1 eV, is highest (1.19) at −1.25 eV. Within 1.5 eV of the Fermi level it is lowest (0.47) at +1.25 eV."]}, "run_times": {"this_property": ["Our DFT code, r²SCAN single point with density of states (4 atoms, 10×10×10 k-mesh, 19×19×19 k-mesh for the density of states): 37 s on 4 vCPUs (Intel Xeon)."]}}